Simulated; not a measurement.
{"formula": "Ba3GeO5", "space_group": "R3m", "property": "vacancy", "of": {"defect": "Ge vacancy", "charge": 0}, "method": {"name": "r²SCAN supercell, relaxed in a fixed cell", "program": "dft", "known_error": "In 25 pure metals the vacancy's energy was 0.3 eV from the measured one on average and up to 1.1 eV off, and five vacancies other than O's in compounds with a gap were 0.2 to 1.1 eV too low; no alloy or metallic compound was checked, and of magnetic compounds only two oxides, whose O vacancies were 0.3 and 0.9 eV too high."}, "notes": ["Only the neutral defect was calculated, though in a crystal with a gap a charged one may cost less.", "An element's sites are numbered in the order in which the structure lists them.", "The remaining notes are on the crystal's structure and ground state.", "The gap in r²SCAN is typically 20 to 30% too narrow, by our tests."], "caution": "Some of these results are doubtful; see the notes after them.", "structure": {"cell": {"a": 7.97, "c": 28.651}, "sites": [["Ba", "9b", 0.1569, 0.8431, 0], ["Ba", "9b", 0.1709, 0.8291, 0.7739], ["Ba", "9b", 0.1718, 0.8282, 0.5516], ["Ge", "3a", 0, 0, 0.226], ["Ge", "3a", 0, 0, 0.443], ["Ge", "3a", 0, 0, 0.6618], ["O", "3a", 0, 0, 0.0584], ["O", "3a", 0, 0, 0.288], ["O", "3a", 0, 0, 0.5042], ["O", "3a", 0, 0, 0.6004], ["O", "3a", 0, 0, 0.8185], ["O", "3a", 0, 0, 0.9421], ["O", "9b", 0.1208, 0.8792, 0.6819], ["O", "9b", 0.2122, 0.7878, 0.0898], ["O", "9b", 0.2125, 0.7875, 0.872]], "relaxed_in": "r²SCAN", "starting_structure": "a calculated one from the Materials Project"}, "values": {"formation_energy_with_its_atom_put_in_its_element_eV": null, "element_as": null, "change_of_net_moment_muB": null}, "ground_state": {"method": "r²SCAN", "program": "dft", "energy_above_hull_meV_per_atom": 60, "magnetic_order": "none"}, "notes_on_the_results": {"notes": ["Those differ slightly, which adds to the error of any difference between the runs, and can by itself fail a check.", "Its energy isn't settled. Of the 51 atoms over 5.1 Å away, it moves 19 by more than the 0.5 Å that is allowed. The largest such move is O's 1.91 Å, so the supercell may be too small for it, or the crystal unstable. The crystal itself has a lower form, into which the defect lets it relax. With the atom put back, the supercell of 81 atoms relaxes to 19 meV per atom under the crystal, or 1.55 eV in all. There O has moved furthest, by 1.95 Å, and to within 0.1 Å the space group is P1. In a supercell of 81 atoms that repeats every 10.6 Å, the calculation gave 7.91 eV for the vacancy on Ge1, against Ge (space group Fd-3m). The vacancy is set against the supercell relaxed without it, which lies 1.55 eV under the undistorted crystal. A lone vacancy's energy in this crystal may be very different, so nothing here counts as a value. A learned potential (PET-OMat) finds the crystal itself ready to distort, as DFT does, so DFT started from the undistorted crystal. There was no general search for other minima, and one may be lower. 15 further starting structures for DFT had a new bond or two between the vacancy's anions, or one anion moved into the empty site. One of the first kind gave the lowest form. Its lead over the other forms may include the crystal's own gain.", "The remaining notes are on the crystal's structure and ground state.", "The crystal lies 60 meV per atom above another structure of this formula, one from the Materials Project in space group P4/ncc."]}, "run_times": {"this_property": ["The learned potential PET-OMat, relaxations of a supercell with a vacancy (80 atoms, 3 defect positions): 4.6 min on 16 vCPUs (AMD EPYC).", "r²SCAN relaxation in a fixed cell, 24 runs (4 k-points): from 35 s (81 atoms, 9 steps) to 2.4 min (80 atoms, spin-polarised, 15 steps) on 16 vCPUs (AMD EPYC), summing to 33 min.", "r²SCAN single point, 38 runs: from 20 s to 65 s (both of those: 80 atoms, 4 k-points, spin-polarised) on 16 vCPUs (AMD EPYC), summing to 23 min.", "r²SCAN single point, 2 runs (27 atoms): 26 s (12 k-points) and 47 s (36 k-points) on 4 vCPUs (AMD EPYC).", "r²SCAN single point, 6 runs (80 atoms, 4 k-points, spin-polarised): 2.0 to 19 min each on 16 vCPUs (AMD EPYC), summing to 32 min.", "Together these used 25 vCPU-hours.", "Its runs, timed or not, include those on the perfect crystal, but not any shared ones behind its element's energy."]}}